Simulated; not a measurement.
{"reaction": "HfCp2(OiPr)2 → HfCp2(OH)(OiPr) + propene", "what": "Loss of an alkene from OiPr in bis(cyclopentadienyl)diisopropoxohafnium, in the gas", "ligands": {"Cp": "cyclopentadienyl", "OiPr": "isopropoxo", "OH": "hydroxo"}, "about": "Each species is calculated as one uncharged molecule in vacuum, in its lowest form found, whatever its form in a real solid, liquid or vapour. Molecules are chosen to fill series, and some have never been made.", "series": ["Loss of an alkene from OiPr in MCp2(OiPr)2, in the gas"], "method": {"program": "The DFT code, in Gaussian basis sets, with all electrons and scalar relativity (X2C).", "structures": "Shapes, conformers and spins were searched with the learned potential OrbMol-v2. The lowest few of each spin were then relaxed in PBE0-D3(BJ), which also gave the harmonic vibrations. That used x2c-TZVPPall on C and H, and the energies' basis on other atoms.", "energies": "Single points on those structures, each with a search for lower electronic states, in x2c-TZVPPall (quadruple zeta from K on) with added diffuse functions, and with no counterpoise correction. Open shells are unrestricted, and so is a singlet where that lowers it. Each species has the spin that is lowest in ωB97M-V, which is the main method. ωB97M(2) is a double hybrid.", "thermal_terms": "An ideal gas at 1 bar, of rigid rotors with PBE0-D3(BJ)'s unscaled harmonic vibrations. The entropy of modes under about 100 cm⁻¹ is damped by Grimme's formula. Only one conformer counts, so entropies and free energies of floppy molecules are rough. All the methods share these terms, and the spin–orbit shift.", "charges_and_bond_orders": "Intrinsic charges and spin populations come from the DFT code's own form of intrinsic atomic orbitals, and bond orders are Wiberg–Mayer indices in similar orbitals.", "spin_orbit_coupling": "Its shift is that of self-consistent two-component PBE0, in a triple-zeta basis with spin–orbit core potentials on heavy atoms. A light degenerate radical has its first-order lowering instead, and a free F, Cl or Br atom has its hydride's shift plus that lowering (an atom's from the DFT code's built-in PBE atom)."}, "check_against_measurements": "This kind of step is unchecked, as the check had no such case. On 16 measured enthalpies of reductive elimination (of H2, CH4, SiH4 or a halogen, mostly from groups 13 and 14), ωB97M-V is off by a mean of 11 kJ/mol (3.7%), and passes the marks that were set beforehand.", "check_of_the_search": "Of 139 random reactions that were searched again, with 2.5 times the effort and other random starts, 0 of 263 species and 2 of 32 saddles came out over 4 kJ/mol lower. The largest fall in a barrier was 41 kJ/mol (13%). The reaction enthalpies moved by a mean of 0.1 kJ/mol (0.04%). That leaves out 1 whose repeat hadn't ended.", "products_less_reactants": {"enthalpy_at_298_K_kJ_per_mol": {"ωB97M-V": 72.0, "PBE0-D3(BJ)": 80.2, "r²SCAN-D4": 73.9, "ωB97M(2)": 75.1}, "agreement": "The 4 values agree on its sign. They span 8 kJ/mol, or 11% of ωB97M-V's.", "its_parts_kJ_per_mol": {"ωB97M-V electronic energy": 83.0, "spin–orbit shift": 0.0, "PBE0-D3(BJ) zero-point energy": -12.9, "heating to 298 K": 2.0}, "PBE0-D3(BJ)_entropy_at_298_K_J_per_mol_K": 193, "ωB97M-V_Gibbs_energy_at_1_bar_kJ_per_mol": {"298 K": 14, "500 K": -27, "700 K": -70}, "D3(BJ)_dispersion's_part_of_PBE0's_value_kJ_per_mol": 18.3}, "barrier": {"path": "One step, in the reactant's spin, in which a hydrogen moves from the alkyl group's second carbon to the ligand's donor atom, whose bond to that group breaks. No other mechanism was searched, and one may be faster.", "search": "It's the lowest found in 48 tries with the learned potential OrbMol-v2, refined in PBE0-D3(BJ). It was followed downhill to both sides in PBE0-D3(BJ) too.", "check_against_measurements": "This kind of step is unchecked, as the check had no such case. A check on 9 measured activation energies (of β-hydride elimination from alkyls of B, Al and Ga, and of the decay of SiH4, Si2H6 and GeH4) missed its marks, as only 5 gave a saddle in PBE0. With ωB97M-V added for such saddles, 9 of the same cases give one, and ωB97M-V is off by a mean of 10 kJ/mol (6.3%), and most on Si2H6, whose saddle lies under its products. Its changes between like molecules are 83% off, and too few are clear for a verdict.", "from_the_separate_reactants_to_the_saddle_without_tunnelling": {"enthalpy_at_298_K_kJ_per_mol": {"ωB97M-V": 263.4, "PBE0-D3(BJ)": 257.4, "r²SCAN-D4": 244.5, "ωB97M(2)": 262.4}, "agreement": "The 4 values agree on its sign. They span 19 kJ/mol, or 7% of ωB97M-V's.", "its_parts_kJ_per_mol": {"ωB97M-V electronic energy": 283.9, "spin–orbit shift": 0.0, "PBE0-D3(BJ) zero-point energy": -21.3, "heating to 298 K": 0.7}, "PBE0-D3(BJ)_entropy_at_298_K_J_per_mol_K": 11, "ωB97M-V_Gibbs_energy_at_1_bar_kJ_per_mol": {"298 K": 260, "500 K": 258, "700 K": 256}, "D3(BJ)_dispersion's_part_of_PBE0's_value_kJ_per_mol": -0.9}, "saddle_in_PBE0-D3(BJ)": {"imaginary_wavenumber_cm⁻¹": 1806, "breaking": [{"bond": "C–H", "length_Å": 1.46, "order": 0.37}, {"bond": "O–C", "length_Å": 1.797, "order": 0.51}], "forming": [{"bond": "O–H", "length_Å": 1.188, "order": 0.43}], "moving_hydrogen's_intrinsic_charge_e": 0.34, "centre's_intrinsic_charge_e": 1.41, "atoms_Å": "Hf 0.000 0.000 0.000; C -0.064 2.325 -0.989; C -1.211 1.663 -1.496; C -0.777 0.636 -2.347; C 0.637 0.659 -2.375; C 1.070 1.715 -1.555; H -0.061 3.166 -0.313; H -2.237 1.904 -1.265; H -1.410 -0.071 -2.861; H 1.272 -0.016 -2.927; H 2.096 1.965 -1.337; C -1.623 -1.120 1.601; C -0.500 -0.756 2.365; C -0.431 0.655 2.395; C -1.507 1.159 1.643; C -2.240 0.059 1.138; H -1.929 -2.126 1.366; H 0.199 -1.436 2.826; H 0.328 1.243 2.888; H -1.733 2.201 1.479; H -3.125 0.111 0.523; C -0.399 -4.016 -1.661; C 0.393 -2.904 -2.072; C 1.873 -2.916 -1.885; O -0.203 -1.836 -0.755; H -1.292 -4.242 -2.232; H 0.124 -4.871 -1.247; H -0.640 -2.940 -0.704; H 0.039 -2.298 -2.902; H 2.134 -3.441 -0.965; H 2.301 -1.915 -1.845; H 2.324 -3.457 -2.723; C 3.882 0.786 1.477; C 2.798 -0.272 1.575; C 3.367 -1.676 1.482; O 1.858 -0.075 0.569; H 4.616 0.674 2.277; H 3.447 1.785 1.545; H 4.399 0.703 0.518; H 2.307 -0.168 2.556; H 4.078 -1.865 2.290; H 2.567 -2.415 1.541; H 3.883 -1.809 0.529"}}, "rates": {"method": "Transition-state theory for this one path, with no tunnelling or recrossing. It's capped where the step or its reverse would outrun the collisions of hard spheres 5 Å across. It's the forward rate alone, in the high-pressure limit, so a small molecule at a reactor's pressure can be far slower, and a surface far faster. The rates aren't checked against measurements, and an error of 10 kJ/mol changes one 8-fold at 300 °C. The methods share their entropies, whose error can be tenfold too, and isn't in the spread.", "200 °C": {"log10_of_the_rate_per_s": {"ωB97M-V": -15.5, "PBE0-D3(BJ)": -14.9, "r²SCAN-D4": -13.4, "ωB97M(2)": -15.4}, "spread_across_methods_in_powers_of_ten": 2.1, "in_ωB97M-V": {"set_by": "the saddle", "ΔH_kJ_per_mol": 264, "log10_of_the_prefactor_of_exp(−ΔH/RT)_per_s": 13.7}}, "300 °C": {"log10_of_the_rate_per_s": {"ωB97M-V": -10.4, "PBE0-D3(BJ)": -9.8, "r²SCAN-D4": -8.6, "ωB97M(2)": -10.3}, "spread_across_methods_in_powers_of_ten": 1.7, "in_ωB97M-V": {"set_by": "the saddle", "ΔH_kJ_per_mol": 265, "log10_of_the_prefactor_of_exp(−ΔH/RT)_per_s": 13.8}}, "400 °C": {"log10_of_the_rate_per_s": {"ωB97M-V": -6.7, "PBE0-D3(BJ)": -6.2, "r²SCAN-D4": -5.2, "ωB97M(2)": -6.6}, "spread_across_methods_in_powers_of_ten": 1.5, "in_ωB97M-V": {"set_by": "the saddle", "ΔH_kJ_per_mol": 265, "log10_of_the_prefactor_of_exp(−ΔH/RT)_per_s": 13.9}}}, "species": [{"species": "HfCp2(OiPr)2", "name": "bis(cyclopentadienyl)diisopropoxohafnium", "formula": "C16H24HfO2", "spin": "singlet", "starts_relaxed": {"by the learned potential": 48, "by DFT, until clearly higher": 2}, "in_PBE0-D3(BJ)": {"bonds_to_the_centre": [{"ligand": "Cp", "count": 2, "binds": "by 5 of its 5 possible donor atoms", "distances_Å": {"Hf–C": [2.523, 2.541, 2.542, 2.546, 2.547]}, "sum_of_those_bonds'_orders": 1.11, "ligand's_intrinsic_charge_e": -0.33}, {"ligand": "OiPr", "count": 2, "distances_Å": {"Hf–O": 1.95}, "bond_order": 0.94, "relaxed_force_constant_N_per_m": 272, "ligand's_intrinsic_charge_e": -0.38}], "angles_degrees": {"Cp–Hf–Cp": [128], "Cp–Hf–O": [106, 107], "O–Hf–O": [101]}, "centre's_charge_e": {"intrinsic": 1.42, "Bader": 2.43}, "dipole_moment_D": 0.62, "highest_filled_level_eV": -6.33, "orbital_gap_eV": 6.07, "zero_point_energy_kJ_per_mol": 957.1, "entropy_at_298_K_J_per_mol_K": 631, "strongest_harmonic_infrared_bands_[cm⁻¹,km/mol]": [[816, 368], [1042, 170], [1200, 319], [1218, 279], [3125, 141]], "atoms_Å": "Hf 0.000 0.000 0.000; C -0.180 2.316 -0.985; C -1.300 1.603 -1.482; C -0.828 0.593 -2.334; C 0.584 0.683 -2.378; C 0.976 1.757 -1.563; H -0.208 3.157 -0.310; H -2.333 1.797 -1.240; H -1.433 -0.141 -2.844; H 1.244 0.030 -2.929; H 1.991 2.050 -1.352; C -1.586 -1.186 1.602; C -0.490 -0.768 2.374; C -0.497 0.647 2.412; C -1.588 1.097 1.653; C -2.255 -0.039 1.131; H -1.824 -2.205 1.345; H 0.238 -1.412 2.842; H 0.227 1.271 2.914; H -1.865 2.126 1.488; H -3.137 -0.031 0.510; C -0.709 -3.844 -1.751; C 0.228 -2.651 -1.795; C 1.685 -3.077 -1.786; O -0.032 -1.814 -0.715; H -0.552 -4.501 -2.609; H -0.538 -4.420 -0.839; H -1.749 -3.511 -1.756; H 0.039 -2.103 -2.733; H 1.904 -3.641 -0.876; H 2.338 -2.203 -1.803; H 1.917 -3.705 -2.649; C 3.891 0.873 1.558; C 2.770 -0.148 1.617; C 3.292 -1.568 1.492; O 1.850 0.112 0.606; H 4.611 0.715 2.365; H 3.490 1.884 1.647; H 4.417 0.796 0.604; H 2.271 -0.052 2.595; H 3.989 -1.803 2.301; H 2.467 -2.282 1.522; H 3.811 -1.694 0.539"}}, {"species": "HfCp2(OH)(OiPr)", "name": "bis(cyclopentadienyl)(hydroxo)(isopropoxo)hafnium", "formula": "C13H18HfO2", "spin": "singlet", "starts_relaxed": {"by the learned potential": 44, "by DFT, until clearly higher": 2}, "in_PBE0-D3(BJ)": {"bonds_to_the_centre": [{"ligand": "Cp", "count": 1, "binds": "by 5 of its 5 possible donor atoms", "distances_Å": {"Hf–C": [2.523, 2.541, 2.542, 2.548, 2.548]}, "sum_of_those_bonds'_orders": 1.11, "ligand's_intrinsic_charge_e": -0.33}, {"ligand": "Cp", "count": 1, "binds": "by 5 of its 5 possible donor atoms", "distances_Å": {"Hf–C": [2.516, 2.524, 2.532, 2.534, 2.539]}, "sum_of_those_bonds'_orders": 1.14, "ligand's_intrinsic_charge_e": -0.31}, {"ligand": "OH", "count": 1, "distances_Å": {"Hf–O": 1.984}, "bond_order": 0.92, "relaxed_force_constant_N_per_m": 277, "ligand's_intrinsic_charge_e": -0.42}, {"ligand": "OiPr", "count": 1, "distances_Å": {"Hf–O": 1.948}, "bond_order": 0.94, "relaxed_force_constant_N_per_m": 273, "ligand's_intrinsic_charge_e": -0.38}], "angles_degrees": {"Cp–Hf–Cp": [129], "Cp–Hf–O": [104, 106, 107, 108], "O–Hf–O": [101]}, "centre's_charge_e": {"intrinsic": 1.44, "Bader": 2.43}, "dipole_moment_D": 1.03, "highest_filled_level_eV": -6.45, "orbital_gap_eV": 6.19, "zero_point_energy_kJ_per_mol": 734.9, "entropy_at_298_K_J_per_mol_K": 560, "strongest_harmonic_infrared_bands_[cm⁻¹,km/mol]": [[324, 88], [547, 218], [817, 278], [1044, 163], [1207, 318]], "atoms_Å": "Hf 0.000 0.000 0.000; C 1.126 -2.098 -0.905; C 1.977 -1.029 -1.222; C 2.475 -0.491 -0.008; C 1.952 -1.258 1.050; C 1.102 -2.234 0.505; H 0.566 -2.692 -1.610; H 2.205 -0.672 -2.214; H 3.156 0.341 0.088; H 2.108 -1.072 2.100; H 0.531 -2.958 1.065; C -1.253 2.157 -0.447; C 0.111 2.509 -0.325; C 0.805 1.937 -1.404; C -0.128 1.223 -2.195; C -1.398 1.379 -1.609; H -2.042 2.421 0.240; H 0.547 3.088 0.474; H 1.864 2.024 -1.594; H 0.090 0.673 -3.098; H -2.309 0.911 -1.943; O -1.662 -1.056 -0.245; H -1.746 -1.965 0.035; C 0.104 1.431 4.049; C -0.763 1.328 2.807; C -2.155 0.815 3.129; O -0.148 0.491 1.880; H 0.209 0.448 4.513; H 1.100 1.795 3.789; H -0.335 2.114 4.779; H -0.860 2.338 2.375; H -2.090 -0.175 3.586; H -2.670 1.484 3.821; H -2.749 0.725 2.218"}}, {"species": "propene", "name": "propene", "formula": "C3H6", "smiles": "C=CC", "spin": "singlet"}], "run_times": ["search over shapes, conformers and spins, with the learned potential OrbMol-v2, 3 runs (9 to 43 atoms): 18 to 816 s each on 4 vCPUs (AMD EPYC).", "PBE0-D3(BJ) relaxations and vibrations, in the DFT code (43 atoms): 1,003 s on 32 vCPUs (Intel Xeon).", "single points in four functionals, with PBE0's charges and bond orders, in the DFT code, 2 runs (43 atoms): 252 to 337 s each on 32 vCPUs (AMD EPYC).", "PBE0-D3(BJ) relaxations and vibrations, in the DFT code (34 atoms): 779 s on 16 vCPUs (AMD EPYC).", "single points in four functionals, with PBE0's charges and bond orders, in the DFT code (34 atoms): 330 s on 16 vCPUs (AMD EPYC).", "PBE0-D3(BJ) relaxations and vibrations, in the DFT code (9 atoms): 12 s on 4 vCPUs (AMD EPYC).", "single points in four functionals, with PBE0's charges and bond orders, in the DFT code (9 atoms): 27 s on 4 vCPUs (AMD EPYC).", "PBE0 single points without and with spin–orbit coupling, in the DFT code, 3 runs (34 to 43 atoms): 44 to 63 s each on 16 vCPUs (AMD EPYC).", "PBE0 single points without and with spin–orbit coupling, in the DFT code (9 atoms): 4 s on 4 vCPUs (AMD EPYC).", "search for the saddle point, with the learned potential OrbMol-v2 (43 atoms): 2,112 s on 4 vCPUs (AMD EPYC).", "PBE0-D3(BJ) saddle search and vibrations, in the DFT code (43 atoms): 1,918 s on 32 vCPUs (AMD EPYC)."]}